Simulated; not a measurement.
{"material": "amorphous Si₆₈Mg₃₂ oxynitride with 40% N", "nominal_atomic_percent": {"Mg": 13.33, "N": 23.33, "O": 35.0, "Si": 28.33}, "how_its_cells_were_made": "The learned potential PET-MAD-S 1.6 cooled 6 melts of about 101 atoms (starting temperature 3700 to 4200 K) at 82 to 92 K/ps, with its pressure corrected to DFT's, to 45% of their starting temperature, and then to 300 K in a few ps. VASP, in r²SCAN+rVV10 without spin, then relaxed each glass's atoms and volume at 0 K. Springs kept the hot anions from pairing. So fast a quench leaves more disorder than a real glass has, and the composition may really crystallise or unmix.", "cell": "Number 2 of 6. One cell's values scatter about the glass's.", "atoms_in_the_cell": {"Mg": 13, "N": 24, "O": 35, "Si": 29}, "structure": {"method": "A learned potential's quench, last relaxed in r²SCAN+rVV10 by our DFT code.", "cubic_cell_side_angstrom": 10.819, "positions_angstrom": {"Mg": [[9.99, 1.24, 1.96], [5.0, 3.52, 4.19], [6.33, 5.9, 5.46], [8.57, 4.37, 3.27], [4.11, 6.41, 8.58], [1.32, 5.03, 8.93], [2.65, 2.16, 2.2], [9.07, 5.44, 10.47], [3.67, 3.41, 9.86], [5.79, 8.91, 6.54], [5.98, 7.09, 0.35], [0.09, 8.63, 0.51], [8.78, 9.64, 3.92]], "N": [[1.68, 6.26, 7.37], [10.53, 10.69, 3.45], [1.78, 7.62, 0.26], [9.81, 0.04, 5.96], [7.17, 5.95, 9.69], [3.01, 10.14, 10.19], [5.26, 10.03, 3.02], [5.39, 1.69, 7.43], [4.67, 1.65, 3.22], [3.24, 5.97, 2.21], [10.64, 8.58, 7.81], [6.76, 3.34, 10.8], [0.09, 3.96, 10.25], [0.87, 10.46, 1.12], [2.48, 3.6, 3.66], [2.75, 8.45, 8.39], [5.06, 9.88, 8.16], [9.27, 8.26, 5.31], [1.28, 8.64, 5.8], [9.49, 2.28, 3.96], [1.5, 6.15, 4.43], [0.57, 1.03, 9.69], [7.81, 2.09, 6.13], [2.5, 2.03, 0.15]], "O": [[7.91, 6.3, 6.86], [3.5, 7.87, 4.14], [4.92, 5.56, 4.15], [8.92, 1.38, 0.14], [6.77, 0.98, 1.37], [1.13, 1.57, 5.07], [5.5, 7.42, 2.32], [2.86, 0.5, 7.64], [3.41, 2.49, 5.85], [1.22, 8.52, 3.05], [6.19, 8.12, 4.8], [7.67, 8.85, 2.57], [2.74, 5.22, 10.35], [4.17, 0.0, 5.45], [5.82, 4.02, 5.97], [2.51, 0.07, 3.23], [9.58, 9.83, 9.96], [8.12, 5.87, 4.4], [7.33, 10.54, 7.22], [5.69, 7.09, 7.53], [1.21, 3.96, 6.05], [9.38, 4.71, 1.51], [7.23, 3.67, 8.18], [4.36, 7.57, 10.3], [1.08, 5.21, 1.71], [2.08, 3.26, 8.65], [4.94, 4.63, 9.08], [6.74, 0.76, 9.64], [0.43, 2.69, 1.85], [7.94, 8.25, 8.56], [7.33, 0.63, 3.87], [9.84, 7.31, 10.18], [9.11, 1.2, 8.36], [10.2, 5.74, 6.04], [7.01, 3.23, 3.67]], "Si": [[3.45, 10.06, 8.5], [1.86, 7.84, 4.39], [2.01, 2.92, 5.14], [6.06, 0.73, 2.76], [4.31, 6.72, 3.26], [10.4, 9.15, 6.16], [9.49, 8.43, 9.05], [1.44, 7.95, 7.43], [4.05, 0.15, 3.81], [7.89, 2.11, 4.42], [7.16, 6.85, 8.21], [1.83, 0.42, 10.77], [7.22, 1.76, 0.03], [2.07, 5.13, 3.17], [6.12, 0.32, 8.23], [8.94, 6.64, 5.56], [10.47, 1.06, 4.66], [1.2, 2.62, 9.85], [8.57, 0.77, 6.89], [10.8, 4.02, 1.12], [1.12, 10.13, 2.74], [3.96, 1.18, 6.62], [6.52, 2.95, 6.92], [6.48, 4.33, 9.49], [0.97, 5.55, 5.99], [2.94, 8.4, 10.19], [6.24, 8.65, 3.25], [2.31, 6.13, 0.78], [9.77, 0.65, 9.71]]}}, "density": {"method": "The volume that VASP's r²SCAN+rVV10 gave after the learned potential's quench.", "known_error": "It was 4% from the measured density (root mean square) in 45 oxide glasses and dense films.", "g_per_cm3": 2.66}, "thermal_conductivity": {"method": "Calculated by the harmonic theory of Allen and Feldman, in r²SCAN+rVV10 without spin, by our plane-wave PAW DFT code. That relaxed the cell's atoms again at its volume, to 0.003 eV/Å, and found its force constants by perturbation theory, at 500 eV and Γ. They were interpolated to 4×4×4 wavevectors, with the long-ranged forces of the Born charges. A mode's diffusivity sums its couplings to the others by the heat flux, and we gave that sum's delta function a Gaussian's standard deviation of 1.5 meV, which is four spacings of the lower half of the modes. The modes have Bose–Einstein statistics, and the structure is frozen at every temperature. Anharmonicity, the long free paths of sound waves, any electrons' heat and a film's interfaces are left out.", "known_error": "It usually reads low, and it failed its check on films. For about 55 bulk oxide glasses at room temperature, it gave a median 0.8 of the measured value, and 0.65 to 1.1 for eight in ten. About a quarter of those were measured as diffusivities, which we multiplied by our own heat capacities. For 19 oxide and nitride films the median was 0.8 too, but that range was 0.5 to 1.6, and it predicted the changes between one laboratory's films no better than assuming none. In–Zn and In–Ga–Zn oxides read 0.45 to 0.75, and no oxide of Hf or Zr could be checked. Other temperatures are nearly unchecked, and the cold values can be much lower still, as Si₃N₄'s was at 100 K.", "at_300_k_w_per_m_k": 1.11, "along_x_y_and_z_at_300_k_w_per_m_k": [1.09, 1.15, 1.1], "by_temperature_w_per_m_k": {"100 K": 0.486, "150 K": 0.727, "200 K": 0.899, "250 K": 1.02, "300 K": 1.11, "400 K": 1.23, "500 K": 1.3, "600 K": 1.35}}, "dielectric_response": {"method": "Perturbation theory in r²SCAN+rVV10 by our DFT code, on a shifted 2×2×2 mesh, with the ions' part from the harmonic modes at Γ. One soft mode can dominate that part in a cell.", "known_error": "These weren't themselves checked against measurements. In 356 oxide cells both constants were a median 2% above those of a method in VASP, whose static constant erred by about 25% against measured oxides. That one was 1.6 to 1.8 times too high for five of nine films with much La or Zr, and only 0.4 to 0.6 of the four highest measured constants, those of Nb₂O₅, SrTa₂O₆, LaLuO₃ and a bismuth borate.", "electronic_dielectric_constant": 2.94, "static_dielectric_constant": 8.07, "mean_born_charges_e": {"Mg": 2.06, "N": -2.14, "O": -1.83, "Si": 3.05}}, "run_times": ["r²SCAN+rVV10 relaxation, perturbation theory with a field and Allen–Feldman sums in our DFT code (101 atoms): 432 s on 16 vCPUs (AMD EPYC)."]}